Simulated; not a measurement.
{"formula": "Ti6InGe", "space_group": "Amm2", "property": "magnetic moments under pressure", "method": {"name": "r²SCAN, from cells of slightly less and more volume with the shape and atoms relaxed, at 0 K", "program": "dft", "known_error": "In our tests of r²SCAN on three strongly magnetic metals, the net moment's fall with pressure was within 12% of the measured one in two of them, but three times too small in YFe₂, and in 29 crystals whose d ln m/d ln V was 1 or more, another meta-GGA found no magnetic order in half, and typically differed by a factor of two in the rest."}, "caution": "Some of these results are doubtful; see the notes after them.", "values": {"log_moment_slope_with_log_volume": 3.65, "hydrostatic_bulk_modulus_GPa": 113}, "structure": {"cell": {"a": 4.672, "b": 6.023, "c": 9.742}, "sites": [["Ti", "2a", 0, 0, 0], ["Ti", "2b", 0.5, 0, 0.2895], ["Ti", "4d", 0, 0.2308, 0.7414], ["Ti", "4e", 0.5, 0.243, 0.5574], ["In", "2a", 0, 0, 0.4798], ["Ge", "2b", 0.5, 0, 0.815]], "relaxed_in": "r²SCAN", "starting_structure": "a guess, made by putting other elements into a known structure and scaling its cell"}, "ground_state": {"method": "r²SCAN", "program": "dft", "energy_above_hull_meV_per_atom": 53, "magnetic_order": "antiferromagnetic", "kind_of_order_is_decided_in_this_method": false}, "notes_on_the_results": {"notes": ["With 2% less and more volume (steps of 0.02 in ln V), and the shape and atoms relaxed, in the same magnetic order, the pressure changes by +2.35 and −2.18 GPa, which is a bulk modulus of 113 GPa. Each 1% of volume changes a by 0.30%, b by 0.37% and c by 0.33%.", "The integral of the spin density's size, which is 0.47 μB per atom, changes by −7.33% when squeezed and by +7.28% when stretched, so d ln m/d ln V is 3.65.", "Its elastic constants didn't settle whether the structure is mechanically stable, and these results are for it with its symmetry kept.", "The remaining notes are on the crystal's structure and ground state.", "The crystal's relaxation began in space group P-6m2 with 8 atoms in the primitive cell, and didn't keep that symmetry.", "The magnetic order is undecided, since the lowest states are too close to rank with confidence. Only some starts reach its moments, and DFT often gives such a metal moments that the real one lacks, so this one's may not be real.", "Against the structure on which the magnetic orders were first compared, the lowest one's relaxation strains the crystal by up to 4.1% and shifts atoms by up to 0.24 Å."]}, "run_times": {"this_property": ["r²SCAN relaxation in a fixed cell, 8 runs (16 atoms, 320 k-points, spin-polarised): from 2.1 min (4 steps) to 3.5 min (3 steps) on 16 vCPUs (Intel Xeon), summing to 22 min."]}}